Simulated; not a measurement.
{"property": "core-level binding energies and their shifts (XPS)", "surface": "bare Si(100), with buckled dimers (p(2×2))", "species": "HCOOH (formic acid), after a reaction on the surface. It is split into CHO2 (bonded to the surface's Si) and H (bonded to the surface's Si). Within the adsorbate 1 O–H bond opened.", "structure_from": "r²SCAN+rVV10 in our DFT code relaxed it, after a search with a learned potential. That search was for the whole adsorbate and met this product on the way, so other products may lie lower, and the barrier to it wasn't calculated. In that functional it lies at -2.70 eV from the clean slab and the free adsorbate.", "series": ["Core levels of the products of the adsorption of the carboxylic acids, RCOOH, on bare Si(100), with buckled dimers (p(2×2)), changing the group R", "Core levels of the products of the adsorption of HCOOH on the bare (100) faces of group IV, changing the crystal", "Core levels of the products of the adsorption of HCOOH on Si(100), changing how the surface is ended"], "slab": "The slab was cut from the bulk crystal, with 7 atomic layers and an H-capped back. The lowest 2 layers and their H are held. Here its cell has 56 Si, 18 H, 2 O and C in all, on 1.18 nm², which makes 0.85 of the added species per nm². The p(2×2) buckling stands in for the real face's closely related c(4×2).", "definition": "A binding energy is the energy that takes one electron out of that atom's core shell, with the other electrons relaxed and the nuclei held, as in the main line of an X-ray photoelectron spectrum (XPS). It counts from the clean face's vacuum level, with the substrate's own lines held where they are on the clean face, as spectra are aligned in practice. A measured spectrum counts from the sample's Fermi level, and so lies several eV lower, so it's the distances between the lines here, the substrate's included, that compare with one. A shift is this line less the other, so that a positive one is a higher binding energy. Its initial-state part is the change in the depth of the shell's Kohn–Sham level without a hole, and its final-state part is the rest, which is negative where the hole is better screened. Satellites, multiplets and vibrations are left out.", "method": "Plane-wave PAW DFT in VASP 6.6.1, in r²SCAN, HSE06 and PBEsol, all on that one structure, with a cutoff of 450 eV, real-space projectors, Gaussian smearing of 0.05 eV, a shifted 2×2 mesh, and the Coulomb kernel cut off across the vacuum. The PAW files are Si_GW, H, O and C. Each energy is the difference of two self-consistent total energies, with and without the hole (ΔSCF). The hole is spherical and has no spin, and the rest of the core is frozen. The runs have no spin. The electron leaves the slab. Our own classical correction turns the thin slab, with a hole in every cell, into a thick solid with one hole. It treats the hole as a charge in a layered dielectric (after Komsa and Pasquarello, Phys. Rev. Lett. 110, 095505, 2013), whose permittivity is the slab's own answer to a field in r²SCAN. With a hole the bands' fillings are held, with few or no empty bands, so VASP's warnings of too few bands and of their order are expected. The energy is minimised until a step gains under 3 meV, or for at most 16 steps (twice, if those still gain over 30), in PBEsol from the ground state's orbitals, and then in each other functional from the last one's. That aims at the state which grows out of the ground state, though where the hole pulls an empty level down, electrons can drift into it. HSE06 took one point of that mesh, plus r²SCAN's change from there to the whole mesh. Charges are Bader's, from critic2, and count the hole's own. They're only a rough guide to a shift, since a hole makes its atom's basin swell, and the border between two atoms of one element moves easily. So a species' gain of Bader electrons overstates what the hole draws from the slab, most of all where its atom is bonded to the surface. A bond here is a distance within about 0.4 Å of the sum of two covalent radii.", "scale": "The calculation gives only differences, so each functional is made to match one measured line of each element, which no shift depends on: O 1s at 539.9 eV in H2O gas (as given by Ozaki et al., 2016); C 1s at 290.84 eV in CH4 gas (as given by Wang and Chong, 2025); Si 2p3/2 at 107.1 eV in SiH4 gas (our estimate from the 107.3 eV that Ozaki et al., 2016 give for Si 2p, which we take for the doublet's centre).", "known_errors": "Our lab check was on bare and ended faces of Si, Ge, diamond and SiC, small organic molecules on Si and Ge, and bare III–V faces. r²SCAN missed 31 measured shifts between two lines of one element in one sample by 0.12 eV on average, or 25% of their mean size (HSE06 by 0.12 eV and PBEsol by 0.14 eV), and by 0.6 at most, and had the right sign in 24 of the 25 of 0.2 eV or more. It missed 6 distances between lines of unlike elements by 0.17 eV on average, or 0.06% (HSE06 by 0.16 eV and PBEsol by 0.24 eV), and by 0.3 at most. In a change of those from one species or surface to another it missed by 0.23 eV, or 25% of the changes' mean size. That met our own marks. On the molecules by which we chose the PAW files, r²SCAN's shifts differed on average from those of all-electron PySCF, whose whole core relaxes, by 0.03 eV for O (2%; 8 molecules; 0.05 eV in the final-state part alone), 0.05 eV for C (1%; 10 molecules; 0.03 eV in the final-state part alone) and 0.18 eV for Si (7%; 6 molecules; 0.11 eV in the final-state part alone). In tests on a few insulators and semiconductors, a line moved by 0.03 eV on average and 0.16 at most with the holes twice as far apart, at the same coverage (21 holes, in PBEsol); by 0.03 eV on average and 0.10 at most with a thicker slab (9 holes, in PBEsol); by 0.01 eV on average and 0.08 at most with a finer k-mesh (15 holes, in PBEsol); by 0.03 eV on average and 0.13 at most with a cutoff of 600 eV and exact projectors (9 holes, in r²SCAN). No shift of a surface species from a free molecule was checked against measurements, and such a one also has the error of the face's vacuum level. The lines are for this coverage, and include the field of the species in the other cells. In three PBEsol tests outside metals, a quarter of the coverage moved a line by 0.14 to 0.37 eV, or 14 to 27% of the species' change to the vacuum level. A line also depends on its structure: bonds 0.02 Å shorter moved one molecule's Hf 4f by 0.22 eV.", "substrate": {"about": "Its own lines are of a hole on one atom near the clean slab's middle, which is only 4 Å under its outermost atoms, moved by their initial-state shifts to the mean of that element's atoms there.", "binding_energy_eV": {"Si 2p3/2": {"r²SCAN": 104.24, "HSE06": 104.29, "PBEsol": 104.34}}, "standard_deviation_of_those_atoms'_levels_in_r²SCAN_eV": {"Si": 0.17}, "electronic_permittivity_in_the_slab's_middle_in_r²SCAN": 12.6, "change_of_the_vacuum_level_from_the_clean_face's_in_r²SCAN_eV": -0.2}, "lines": [{"line": "O 1s", "atom": "O1", "which_is": "O in CHO2, bonded to C, and to Si of the surface", "atoms_like_it_with_itself": 1, "bond_lengths_ang": {"C": [1.33], "surface Si": [1.72]}, "height_over_the_clean_face's_outermost_heavy_atom_ang": 1.3, "binding_energy_eV": {"r²SCAN": 537.72, "HSE06": 537.65, "PBEsol": 537.7}, "shifts": [{"from": "free HCOOH's O bonded to C", "eV": {"HSE06": -1.22, "PBEsol": -1.26}, "initial-state_part_in_r²SCAN_eV": 1.49, "final-state_part_in_r²SCAN_eV": -2.65}], "in_r²SCAN": {"bader_charge_without_and_with_the_hole_e": [-1.39, -0.81], "species'_gain_of_bader_electrons_with_the_hole": 0.2, "correction_for_the_hole's_images_already_included_eV": 2.65}}, {"line": "C 1s", "atom": "C2", "which_is": "C in CHO2, bonded to H and 2 O", "atoms_like_it_with_itself": 1, "bond_lengths_ang": {"H": [1.1], "O": [1.2, 1.33]}, "height_over_the_clean_face's_outermost_heavy_atom_ang": 2.2, "doubt": "Its energy was slow to settle, probably as electrons drifted into a level that the hole pulls down. So every functional's value may include some or all of that transfer, and a measured line may be split, or lie higher. ", "binding_energy_eV": {"r²SCAN": 293.01, "HSE06": 293.33, "PBEsol": 292.74}, "shifts": [{"from": "free HCOOH's C bonded to H and 2 O", "eV": {"r²SCAN": -2.72, "HSE06": -2.59, "PBEsol": -2.84}, "initial-state_part_in_r²SCAN_eV": 0.36, "final-state_part_in_r²SCAN_eV": -3.08}], "in_r²SCAN": {"bader_charge_without_and_with_the_hole_e": [1.63, 0.47], "species'_gain_of_bader_electrons_with_the_hole": 0.52, "correction_for_the_hole's_images_already_included_eV": 2.6}}, {"line": "O 1s", "atom": "O3", "which_is": "O in CHO2, bonded to C", "atoms_like_it_with_itself": 1, "bond_lengths_ang": {"C": [1.2]}, "height_over_the_clean_face's_outermost_heavy_atom_ang": 2.1, "doubt": "Its energy was slow to settle, probably as electrons drifted into a level that the hole pulls down. So every functional's value may include some or all of that transfer, and a measured line may be split, or lie higher. ", "binding_energy_eV": {"r²SCAN": 536.89, "HSE06": 536.86, "PBEsol": 536.88}, "shifts": [{"from": "free HCOOH's O bonded to C", "eV": {"r²SCAN": -1.99, "HSE06": -2.01, "PBEsol": -2.08}, "initial-state_part_in_r²SCAN_eV": 0.42, "final-state_part_in_r²SCAN_eV": -2.41}], "in_r²SCAN": {"bader_charge_without_and_with_the_hole_e": [-1.2, -0.68], "species'_gain_of_bader_electrons_with_the_hole": 0.26, "correction_for_the_hole's_images_already_included_eV": 2.75}}, {"line": "Si 2p3/2", "atom": "Si4", "which_is": "surface Si bonded to 3 Si, and to O of the species", "atoms_like_it_with_itself": 1, "bond_lengths_ang": {"Si": [2.35, 2.36, 2.41], "species O": [1.72]}, "height_over_the_clean_face's_outermost_heavy_atom_ang": -0.3, "binding_energy_eV": {"r²SCAN": 105.17, "HSE06": 105.23, "PBEsol": 105.19}, "shifts": [{"from": "the substrate's own line", "eV": {"r²SCAN": 0.93, "HSE06": 0.94, "PBEsol": 0.85}, "initial-state_part_in_r²SCAN_eV": 0.61, "final-state_part_in_r²SCAN_eV": 0.32}], "in_r²SCAN": {"bader_charge_without_and_with_the_hole_e": [0.74, -0.34], "correction_for_the_hole's_images_already_included_eV": 2.33}}, {"line": "Si 2p3/2", "atom": "Si5", "which_is": "surface Si bonded to H and 3 Si", "atoms_like_it_with_itself": 1, "bond_lengths_ang": {"H": [1.49], "Si": [2.36, 2.36, 2.41]}, "height_over_the_clean_face's_outermost_heavy_atom_ang": -0.2, "binding_energy_eV": {"r²SCAN": 104.57, "HSE06": 104.63, "PBEsol": 104.6}, "shifts": [{"from": "the substrate's own line", "eV": {"r²SCAN": 0.32, "HSE06": 0.33, "PBEsol": 0.26}, "initial-state_part_in_r²SCAN_eV": 0.07, "final-state_part_in_r²SCAN_eV": 0.25}], "in_r²SCAN": {"bader_charge_without_and_with_the_hole_e": [0.78, -0.68], "correction_for_the_hole's_images_already_included_eV": 2.32}}], "agreement_of_the_functionals": {"shifts_whose_sign_they_agree_on": 5, "shifts_whose_sign_they_disagree_on": 0, "their_mean_span": "0.12 eV, or 9% of the shifts' mean size"}, "clean_face's_top_atoms'_binding_energies_in_r²SCAN_eV": ["Si bonded to 3 Si, 0.0 Å deep: 103.74", "Si bonded to 4 Si, 1.5 Å deep: 104.27", "Si bonded to 3 Si, 0.7 Å deep: 104.46"], "structure": {"about": "In Å, with z along the outward normal. The atoms with lines are numbered, and the rest of the species and the slab's nearest atoms follow.", "cell_ang": [[10.872, 0.0, 0.0], [0.0, 10.872, 0.0], [0.0, 0.0, 23.0]], "atoms": ["O1 0.00 0.00 0.00", "C2 0.18 0.88 0.98", "O3 0.09 2.08 0.86", "Si4 -0.40 0.54 -1.58", "Si5 -2.10 2.24 -1.51", "H 0.42 0.38 1.93", "H -2.54 2.62 -0.14", "Si -1.39 -1.25 -2.73", "Si 1.41 1.56 -2.71", "Si -3.90 1.38 -2.78", "Si -1.23 4.05 -2.75", "Si 2.39 3.20 -1.28", "Si -2.60 0.06 -4.26", "Si 0.09 2.76 -4.25"]}, "run_times": ["the ground state of a slab in VASP, in PBEsol and then r²SCAN, with its answer to a field (77 atoms): 336 s on 16 vCPUs (AMD EPYC).", "the ground state of a slab in VASP, in PBEsol and then r²SCAN and then HSE06 (77 atoms): 280 s on 16 vCPUs (Intel Xeon).", "a core hole of a slab in VASP, in PBEsol and then r²SCAN, 5 runs (77 atoms): 199 to 273 s each on 16 vCPUs (AMD EPYC).", "a core hole of a slab in VASP, in PBEsol and then r²SCAN and then HSE06, 5 runs (77 atoms): 277 to 419 s each on 16 vCPUs (AMD EPYC, Intel Xeon)."]}